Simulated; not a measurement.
{"material": "CoSi₂ on InP(110)", "family": "semiconductors under one contact", "design": {"semiconductor": "InP", "face": "(110)", "contact": "CoSi2"}, "name": "CoSi₂ on InP(110)", "semiconductor": "InP", "semiconductor_face": "(110)", "contact": "CoSi2", "contact_structure": "fluorite type", "contact_space_group": "Fm-3m", "spin": "none, so any magnetic order is left out", "terminating_element": null, "segregated_element": null, "method": "Periodic cells of alternating semiconductor and contact, each with two interfaces and its own orientation of the contact, which takes the strain. The learned potential PET-MAD chose each cell's endings and arrangement. Our DFT code then relaxed all but the semiconductor's middle in r²SCAN (PAW, 480 eV). A barrier joins r²SCAN's Fermi level to the bulk's HSE06 band edges through the electrostatic potential in that middle, with spin–orbit coupling in the valence edge. It and the interface energy are means of the cell's two interfaces. The interface energy is against the bulk semiconductor and the strained contact, whose strain energy is the learned potential's, at the chemical potentials given, which are in the middle of any range that is left free, and against the pure element for any added atoms. That with no reservoir has each cell at the potentials that favour it least, of those that the two crystals allow. A relaxation has settled once its forces are under 0.12 eV/Å and the next step promises under 0.03 eV, or once they are under 0.35 eV/Å and two steps have gained under 0.03 eV.", "check_against_measurements": {"summary": "The calculated electron barriers were compared with 84 published values, for cleanly laid metals and a few silicides on 16 semiconductors, and their difference between two semiconductors under one contact was 0.42 eV off (root mean square), or 0.38 eV without two partly finished cases. Diamond, SiC, GaN and ZnO were then set aside, as their barriers had been 0.6 to 1.2 eV off in separate checks of changing the contact, and on the other eleven it was 0.30 eV off, against 0.58 eV for predicting none, with barriers that were 0.16 eV too low on average, and nearly 0.4 eV on ZnS, ZnTe and CdTe. The difference between two contacts on one III–V crystal was worse than predicting none, and so was that between two nitrides or other such compounds on Si or Ge. On Ge, counting a later comparison, six of the seven contacts that were calculated under 0.35 eV measure 0.49 to 0.60. The ordered alloys, InAs, GaSb, AlSb, AlP, BP, BAs, BeTe, CdSe, the polar faces of CdS, compound contacts on any of these but Si and Ge, hole barriers, interface energies and the effect of changing the face are unchecked.", "properties": {"electron barrier": {"bar": "missed, with an error in a change of 0.42 eV, against a bar of 0.40 and 1.50 for predicting no change, once two partly finished cases are counted", "least_change_taken_as_resolved": "0.45 eV"}}, "failed": {"a barrier's change between two contacts on one III–V crystal": "an error in a change of 0.22 eV, against a bar of 0.40 and 0.17 for predicting no change", "a barrier's change between two nitrides or other such compounds on Si or Ge": "an error in a change of 0.36 eV, against a bar of 0.40 and 0.26 for predicting no change"}}, "notes": ["every interface is clean and at 0 K; the search lets the outer 3 to 4 Å of each crystal mix, which for a reactive metal can take up most or all of the contact, as that may be only 11 Å thick", "the search is short and can miss the lowest arrangement, and the barriers have no image lowering or band bending", "the k-mesh is shifted to leave out the zone's centre, so states at a band's very edge aren't sampled; a negative barrier means that the Fermi level lies in the band, and its size is rough", "VASP supplied the band edges' small steps from the k-mesh to the true extrema, and the spin–orbit shift"], "electron_barrier_eV": 0.43, "hole_barrier_eV": 0.9, "hse06_band_gap_eV": 1.34, "interface_energy_J_per_m2": 1.53, "interface_energy_with_no_reservoir_J_per_m2": 1.8, "values_are": "means over the cells", "cells_without_a_result": 0, "barrier_standard_error_eV": 0.1, "barrier_standard_error_is": "from the 0.14 eV by which such a contact's cells usually scatter", "chemical_potentials_against_the_elements_eV": {"In": -0.38, "P": -0.38, "Co": -0.62, "Si": -0.31}, "cells": [{"contact_face": "(110)", "contact_strains_percent": [-3.8, -3.8], "area_angstrom2": 73.9, "formula": "Co28In40P39Si53", "electron_barrier_eV": 0.44, "hole_barrier_eV": 0.89, "interface_energy_J_per_m2": 1.51, "k_mesh": [4, 4, 1], "largest_force_eV_per_angstrom": 0.082, "relaxation_settled": true, "thickest_mixed_layer_angstrom": 0.4, "contact_atoms": 81, "contact_atoms_over_3.6_angstrom_from_the_semiconductors": 50, "structure_from_the_learned_potential": {"lattice_angstrom": [[4.174, 5.904, 0.0], [-8.349, 5.904, 0.0], [-1.096, 3.412, 40.855]], "species": ["Co", "Co", "Co", "Si", "Si", "Si", "Si", "Si", "Co", "Si", "Si", "Si", "Si", "Si", "Si", "Si", "Si", "Co", "Si", "Co", "P", "Si", "Co", "Co", "P", "P", "In", "In", "In", "P", "In", "In", "P", "In", "P", "P", "P", "In", "In", "In", "P", "In", "In", "In", "P", "P", "P", "In", "In", "In", "P", "P", "P", "In", "In", "In", "P", "P", "P", "In", "In", "In", "P", "P", "P", "In", "In", "In", "P", "P", "P", "In", "In", "In", "P", "P", "P", "P", "In", "In", "In", "P", "P", "In", "P", "In", "P", "P", "In", "P", "In", "In", "P", "In", "P", "In", "In", "P", "In", "In", "Co", "Co", "Co", "P", "Si", "Si", "Co", "Si", "P", "Si", "Si", "Si", "Si", "Si", "Si", "Si", "Co", "Co", "Si", "Si", "Co", "Si", "Co", "Si", "Co", "Co", "Co", "Co", "Si", "Si", "Si", "Si", "Si", "Si", "Si", "Si", "Co", "Co", "Co", "Co", "Si", "Si", "Si", "Si", "Si", "Si", "Si", "Si", "Co", "Co", "Co", "Co", "Si", "Si", "Si", "Si", "Si", "Si", "Si", "Si"], "cartesian_positions_angstrom": [[-0.196, 5.535, -15.558], [-6.535, 5.543, -15.586], [-4.37, 8.509, -15.519], [-4.406, 6.262, -15.552], [-2.258, 9.209, -15.515], [-2.354, 4.867, -15.501], [-6.484, 7.796, -15.493], [-0.122, 3.311, -15.48], [-2.266, 2.625, -15.427], [-0.232, 7.782, -15.452], [-4.476, 10.741, -15.461], [1.91, 6.289, -15.402], [-7.515, 6.244, -13.705], [-1.246, 6.203, -13.68], [-3.398, 3.424, -13.646], [-5.52, 4.808, -13.67], [0.762, 4.796, -13.61], [-3.428, 5.67, -13.609], [-1.197, 1.997, -13.557], [-1.304, 8.488, -13.553], [-3.405, 7.892, -13.551], [-5.285, 9.27, -13.536], [0.992, 2.553, -13.471], [2.878, 5.591, -13.362], [2.051, 7.17, -11.616], [-6.654, 7.643, -11.504], [-4.593, 6.088, -11.393], [-0.502, 6.675, -11.199], [-4.152, 11.597, -11.107], [-0.043, 4.661, -9.499], [-1.893, 8.607, -9.521], [-2.01, 3.046, -9.494], [-4.18, 4.489, -9.409], [1.977, 3.087, -9.374], [-4.046, 10.047, -9.201], [-2.065, 1.502, -7.391], [-6.282, 7.406, -7.338], [-0.0, 5.918, -7.279], [-4.152, 11.796, -7.288], [-4.174, 5.931, -7.287], [-2.072, 7.378, -7.269], [-2.087, 8.855, -5.218], [-6.262, 8.855, -5.218], [-2.087, 2.952, -5.218], [-4.174, 4.428, -5.218], [-4.174, 10.331, -5.218], [0.0, 4.428, -5.218], [-4.174, 5.904, -3.131], [-4.174, 11.807, -3.131], [0.0, 5.904, -3.131], [-2.087, 7.38, -3.131], [-6.262, 7.38, -3.131], [2.087, 7.38, -3.131], [-2.087, 8.855, -1.044], [-6.262, 8.855, -1.044], [-2.087, 2.952, -1.044], [-4.174, 4.428, -1.044], [-4.174, 10.331, -1.044], [0.0, 4.428, -1.044], [-4.174, 5.904, 1.044], [-8.349, 5.904, 1.044], [0.0, 5.904, 1.044], [-2.087, 7.38, 1.044], [-6.262, 7.38, 1.044], [2.087, 7.38, 1.044], [-2.087, 8.855, 3.131], [-6.262, 8.855, 3.131], [-2.087, 2.952, 3.131], [-4.174, 4.428, 3.131], [-4.174, 10.331, 3.131], [0.0, 4.428, 3.131], [-4.174, 5.904, 5.218], [-8.349, 5.904, 5.218], [0.0, 5.904, 5.218], [-2.087, 7.38, 5.218], [-6.262, 7.38, 5.218], [2.087, 7.38, 5.218], [0.01, 4.434, 7.284], [-2.119, 8.863, 7.292], [-2.074, 2.959, 7.296], [-6.263, 8.843, 7.305], [-4.194, 10.338, 7.32], [-4.183, 4.408, 7.33], [0.028, 5.984, 9.304], [-2.127, 7.357, 9.369], [-4.232, 5.913, 9.406], [-6.294, 7.367, 9.386], [-2.046, 1.513, 9.403], [-4.19, 11.729, 9.474], [0.106, 4.445, 11.311], [-2.078, 3.091, 11.428], [-2.255, 8.794, 11.465], [-4.289, 4.358, 11.519], [-6.271, 8.67, 11.625], [-4.246, 10.392, 11.67], [-7.611, 6.636, 13.287], [0.571, 5.904, 13.291], [-1.665, 1.844, 13.647], [-2.291, 7.409, 13.951], [-4.445, 4.637, 14.035], [-2.332, 3.04, 15.484], [-6.492, 5.957, 15.6], [-0.326, 6.021, 15.634], [-6.539, 8.255, 15.673], [-0.188, 3.768, 15.681], [-4.484, 11.165, 15.721], [-4.407, 8.92, 15.735], [1.812, 6.682, 15.736], [-2.366, 9.653, 15.802], [-0.261, 8.233, 15.804], [-4.392, 6.716, 15.833], [-2.376, 5.25, 15.844], [-1.341, 2.355, 17.56], [-7.532, 6.686, 17.594], [-3.356, 3.741, 17.622], [0.722, 5.271, 17.615], [0.807, 3.017, 17.59], [-1.325, 8.984, 17.63], [-5.433, 9.681, 17.639], [-1.28, 6.725, 17.656], [2.859, 6.022, 17.621], [-5.517, 5.311, 17.673], [-3.396, 5.971, 17.709], [-3.439, 8.211, 17.703], [-6.543, 6.007, 19.557], [-2.349, 3.042, 19.523], [-4.452, 8.96, 19.569], [-0.263, 5.993, 19.55], [-4.481, 11.197, 19.574], [-0.298, 8.234, 19.568], [-6.561, 8.236, 19.554], [-2.379, 5.279, 19.63], [-0.228, 3.753, 19.527], [-4.415, 6.716, 19.625], [1.852, 6.715, 19.566], [-2.331, 9.674, 19.578], [-1.312, 8.95, 21.47], [2.862, 6.013, 21.497], [-3.398, 6.001, 21.54], [0.762, 3.046, 21.458], [-3.432, 8.24, 21.5], [0.748, 5.285, 21.489], [-5.517, 5.285, 21.499], [-1.358, 2.342, 21.5], [-7.538, 6.714, 21.502], [-3.367, 3.764, 21.496], [-5.466, 9.676, 21.491], [-1.275, 6.713, 21.499], [-0.257, 5.998, 23.433], [-4.453, 8.96, 23.415], [-2.379, 3.066, 23.476], [-6.509, 5.995, 23.451], [-2.38, 5.297, 23.462], [-6.568, 8.234, 23.377], [-0.302, 8.233, 23.386], [-4.463, 11.197, 23.409], [-2.326, 9.666, 23.397], [1.856, 6.728, 23.417], [-4.397, 6.723, 23.462], [-0.255, 3.77, 23.361]]}, "structure_relaxed_in_r2scan": {"lattice_angstrom": [[4.174, 5.904, 0.0], [-8.349, 5.904, 0.0], [-1.118, 3.385, 40.864]], "species": ["Co", "Co", "Co", "Si", "Si", "Si", "Si", "Si", "Co", "Si", "Si", "Si", "Si", "Si", "Si", "Si", "Si", "Co", "Si", "Co", "P", "Si", "Co", "Co", "P", "P", "In", "In", "In", "P", "In", "In", "P", "In", "P", "P", "P", "In", "In", "In", "P", "In", "In", "In", "P", "P", "P", "In", "In", "In", "P", "P", "P", "In", "In", "In", "P", "P", "P", "In", "In", "In", "P", "P", "P", "In", "In", "In", "P", "P", "P", "In", "In", "In", "P", "P", "P", "P", "In", "In", "In", "P", "P", "In", "P", "In", "P", "P", "In", "P", "In", "In", "P", "In", "P", "In", "In", "P", "In", "In", "Co", "Co", "Co", "P", "Si", "Si", "Co", "Si", "P", "Si", "Si", "Si", "Si", "Si", "Si", "Si", "Co", "Co", "Si", "Si", "Co", "Si", "Co", "Si", "Co", "Co", "Co", "Co", "Si", "Si", "Si", "Si", "Si", "Si", "Si", "Si", "Co", "Co", "Co", "Co", "Si", "Si", "Si", "Si", "Si", "Si", "Si", "Si", "Co", "Co", "Co", "Co", "Si", "Si", "Si", "Si", "Si", "Si", "Si", "Si"], "cartesian_positions_angstrom": [[-0.211, 5.559, -15.549], [-6.534, 5.619, -15.537], [-4.344, 8.558, -15.548], [-4.386, 6.32, -15.585], [-2.244, 9.255, -15.567], [-2.36, 4.88, -15.544], [-6.46, 7.862, -15.476], [-0.116, 3.336, -15.503], [-2.24, 2.632, -15.427], [-0.222, 7.807, -15.499], [-4.474, 10.783, -15.509], [1.908, 6.304, -15.442], [-7.562, 6.293, -13.709], [-1.273, 6.217, -13.688], [-3.382, 3.431, -13.667], [-5.501, 4.823, -13.702], [0.745, 4.826, -13.664], [-3.422, 5.67, -13.63], [-1.197, 2.064, -13.526], [-1.306, 8.514, -13.603], [-3.405, 7.908, -13.577], [-5.25, 9.284, -13.603], [1.016, 2.609, -13.398], [2.849, 5.605, -13.347], [2.033, 7.191, -11.599], [-6.64, 7.544, -11.476], [-4.492, 6.09, -11.383], [-0.55, 6.729, -11.217], [-4.188, 11.582, -11.104], [-0.053, 4.67, -9.535], [-1.925, 8.597, -9.499], [-1.998, 3.033, -9.488], [-4.183, 4.456, -9.431], [1.938, 3.073, -9.37], [-4.087, 10.035, -9.209], [-2.08, 1.498, -7.384], [-6.294, 7.392, -7.336], [-0.014, 5.902, -7.297], [-4.173, 11.791, -7.294], [-4.184, 5.905, -7.31], [-2.09, 7.361, -7.248], [-2.087, 8.855, -5.218], [-6.262, 8.855, -5.218], [-2.087, 2.952, -5.218], [-4.174, 4.428, -5.218], [-4.174, 10.331, -5.218], [0.0, 4.428, -5.218], [-4.174, 5.904, -3.131], [-4.174, 11.807, -3.131], [0.0, 5.904, -3.131], [-2.087, 7.38, -3.131], [-6.262, 7.38, -3.131], [2.087, 7.38, -3.131], [-2.087, 8.855, -1.044], [-6.262, 8.855, -1.044], [-2.087, 2.952, -1.044], [-4.174, 4.428, -1.044], [-4.174, 10.331, -1.044], [0.0, 4.428, -1.044], [-4.174, 5.904, 1.044], [-8.349, 5.904, 1.044], [0.0, 5.904, 1.044], [-2.087, 7.38, 1.044], [-6.262, 7.38, 1.044], [2.087, 7.38, 1.044], [-2.087, 8.855, 3.131], [-6.262, 8.855, 3.131], [-2.087, 2.952, 3.131], [-4.174, 4.428, 3.131], [-4.174, 10.331, 3.131], [0.0, 4.428, 3.131], [-4.174, 5.904, 5.218], [-8.349, 5.904, 5.218], [0.0, 5.904, 5.218], [-2.087, 7.38, 5.218], [-6.262, 7.38, 5.218], [2.087, 7.38, 5.218], [0.016, 4.43, 7.288], [-2.107, 8.859, 7.302], [-2.071, 2.953, 7.31], [-6.25, 8.842, 7.311], [-4.183, 10.342, 7.32], [-4.173, 4.411, 7.325], [0.037, 5.958, 9.328], [-2.104, 7.354, 9.368], [-4.21, 5.917, 9.398], [-6.271, 7.378, 9.382], [-2.033, 1.487, 9.41], [-4.151, 11.728, 9.481], [0.11, 4.392, 11.336], [-2.084, 3.054, 11.435], [-2.218, 8.784, 11.474], [-4.262, 4.362, 11.514], [-6.229, 8.628, 11.674], [-4.212, 10.394, 11.681], [-7.562, 6.565, 13.277], [0.516, 5.828, 13.326], [-1.653, 1.762, 13.689], [-2.307, 7.438, 13.966], [-4.435, 4.664, 14.03], [-2.353, 3.082, 15.474], [-6.469, 5.944, 15.602], [-0.337, 6.052, 15.651], [-6.509, 8.257, 15.664], [-0.201, 3.792, 15.683], [-4.422, 11.163, 15.753], [-4.385, 8.93, 15.704], [1.778, 6.744, 15.738], [-2.351, 9.665, 15.831], [-0.273, 8.266, 15.82], [-4.395, 6.724, 15.809], [-2.374, 5.269, 15.853], [-1.337, 2.376, 17.56], [-7.528, 6.712, 17.598], [-3.352, 3.764, 17.639], [0.71, 5.289, 17.626], [0.813, 3.04, 17.56], [-1.322, 8.999, 17.639], [-5.438, 9.681, 17.631], [-1.281, 6.736, 17.679], [2.851, 6.031, 17.542], [-5.518, 5.323, 17.692], [-3.407, 6.004, 17.686], [-3.429, 8.235, 17.713], [-6.556, 6.024, 19.553], [-2.338, 3.053, 19.524], [-4.452, 8.979, 19.559], [-0.266, 6.005, 19.557], [-4.491, 11.216, 19.54], [-0.296, 8.244, 19.579], [-6.567, 8.253, 19.556], [-2.383, 5.294, 19.611], [-0.224, 3.772, 19.528], [-4.423, 6.732, 19.613], [1.848, 6.727, 19.533], [-2.33, 9.692, 19.586], [-1.314, 8.961, 21.489], [2.859, 6.027, 21.468], [-3.4, 6.019, 21.531], [0.759, 3.061, 21.476], [-3.439, 8.256, 21.494], [0.742, 5.302, 21.485], [-5.52, 5.3, 21.483], [-1.366, 2.358, 21.493], [-7.54, 6.729, 21.494], [-3.368, 3.779, 21.473], [-5.47, 9.688, 21.473], [-1.272, 6.718, 21.505], [-0.246, 6.0, 23.45], [-4.471, 8.968, 23.397], [-2.397, 3.08, 23.442], [-6.508, 6.014, 23.428], [-2.386, 5.309, 23.442], [-6.582, 8.252, 23.404], [-0.316, 8.241, 23.402], [-4.468, 11.204, 23.387], [-2.341, 9.68, 23.401], [1.855, 6.743, 23.392], [-4.396, 6.729, 23.457], [-0.275, 3.779, 23.364]]}}, {"contact_face": "(111)", "contact_strains_percent": [6.9, -5.7], "area_angstrom2": 98.6, "formula": "Co40In56P56Si64", "electron_barrier_eV": 0.42, "hole_barrier_eV": 0.91, "interface_energy_J_per_m2": 1.55, "k_mesh": [4, 2, 1], "largest_force_eV_per_angstrom": 0.066, "relaxation_settled": true, "thickest_mixed_layer_angstrom": 0.0, "contact_atoms": 104, "contact_atoms_over_3.6_angstrom_from_the_semiconductors": 68, "structure_from_the_learned_potential": {"lattice_angstrom": [[4.174, 5.904, 0.0], [-12.523, 5.904, 0.0], [-4.779, -0.055, 42.116]], "species": ["Co", "Co", "Co", "Co", "Co", "Co", "Co", "Co", "Si", "Si", "Si", "Si", "Si", "Si", "Si", "Si", "Si", "Si", "Si", "Si", "Si", "Si", "Si", "Si", "Co", "Co", "Co", "Co", "Co", "Co", "Co", "Co", "P", "P", "P", "P", "In", "In", "In", "In", "In", "In", "In", "In", "P", "P", "P", "P", "P", "P", "P", "In", "In", "P", "In", "In", "In", "In", "In", "P", "In", "P", "P", "P", "In", "In", "In", "In", "P", "P", "P", "P", "In", "In", "In", "In", "P", "P", "P", "P", "In", "In", "In", "In", "P", "P", "P", "P", "In", "In", "In", "In", "P", "P", "P", "P", "In", "In", "In", "In", "P", "P", "P", "P", "In", "In", "In", "In", "P", "P", "P", "P", "P", "P", "P", "P", "In", "In", "In", "In", "In", "In", "P", "In", "In", "P", "P", "P", "P", "P", "P", "P", "In", "In", "In", "In", "In", "In", "In", "In", "P", "P", "P", "P", "Co", "Co", "Co", "Co", "Co", "Co", "Co", "Co", "Si", "Si", "Si", "Si", "Si", "Si", "Si", "Si", "Si", "Si", "Si", "Si", "Si", "Si", "Si", "Si", "Co", "Co", "Co", "Co", "Co", "Co", "Co", "Co", "Si", "Si", "Si", "Si", "Si", "Si", "Si", "Si", "Si", "Si", "Si", "Si", "Si", "Si", "Si", "Si", "Co", "Co", "Co", "Co", "Co", "Co", "Co", "Co", "Si", "Si", "Si", "Si", "Si", "Si", "Si", "Si", "Si", "Si", "Si", "Si", "Si", "Si", "Si", "Si"], "cartesian_positions_angstrom": [[-2.902, 8.848, -18.04], [-6.562, 9.643, -18.02], [0.17, 1.43, -17.94], [2.254, 4.547, -17.933], [-3.477, 2.397, -17.886], [-5.063, 6.048, -17.895], [-1.445, 5.095, -17.906], [-8.704, 6.69, -17.88], [-1.225, 7.34, -17.227], [-4.886, 8.233, -17.18], [0.291, 3.665, -17.174], [-8.575, 8.952, -17.172], [-7.024, 5.204, -17.169], [-10.693, 5.952, -17.136], [2.309, 6.777, -17.102], [-3.515, 4.573, -16.996], [-2.685, 8.837, -15.826], [-6.459, 9.592, -15.795], [2.173, 4.516, -15.65], [-5.188, 6.141, -15.614], [-3.546, 2.355, -15.576], [0.147, 1.47, -15.614], [-1.48, 5.035, -15.615], [-8.769, 6.688, -15.555], [-1.288, 7.19, -14.996], [-8.491, 9.276, -14.937], [0.208, 3.67, -14.927], [2.242, 6.687, -14.88], [-4.684, 8.491, -14.89], [-10.82, 5.712, -14.878], [-7.087, 5.006, -14.899], [-3.61, 4.7, -14.652], [-3.317, 6.868, -14.308], [0.327, 5.801, -14.172], [-8.668, 11.307, -14.062], [-9.071, 4.654, -13.994], [-6.881, 7.655, -13.724], [-10.476, 8.225, -13.664], [-1.824, 3.079, -13.414], [-5.524, 3.426, -13.303], [-4.001, 5.823, -11.754], [0.029, 6.127, -11.536], [-8.475, 5.576, -11.477], [4.091, 5.941, -11.468], [-2.043, 7.599, -11.441], [-6.302, 6.996, -11.384], [-10.425, 7.25, -11.345], [-2.043, 1.653, -11.323], [0.042, 4.527, -9.478], [-8.343, 10.269, -9.455], [-4.12, 4.529, -9.445], [-6.319, 8.689, -9.437], [2.06, 2.967, -9.388], [-8.407, 4.25, -9.332], [-6.179, 2.997, -9.289], [-2.052, 3.082, -9.26], [-8.331, 11.77, -7.337], [-8.399, 5.868, -7.323], [0.043, 5.914, -7.31], [-10.453, 7.384, -7.313], [-4.169, 5.931, -7.307], [-2.042, 1.479, -7.287], [-6.306, 7.331, -7.285], [-2.05, 7.369, -7.267], [-6.262, 8.855, -5.218], [-6.262, 2.952, -5.218], [-10.436, 8.855, -5.218], [-2.087, 2.952, -5.218], [-8.349, 4.428, -5.218], [-4.174, 4.428, -5.218], [-8.349, 10.331, -5.218], [0.0, 4.428, -5.218], [-8.349, 5.904, -3.131], [-4.174, 5.904, -3.131], [-12.524, 5.904, -3.131], [0.0, 5.904, -3.131], [-6.262, 7.38, -3.131], [-2.087, 7.38, -3.131], [-10.436, 7.38, -3.131], [-2.087, 1.476, -3.131], [-6.262, 8.855, -1.044], [-6.262, 2.952, -1.044], [-10.436, 8.855, -1.044], [-2.087, 2.952, -1.044], [-8.349, 4.428, -1.044], [-4.174, 4.428, -1.044], [-8.349, 10.331, -1.044], [0.0, 4.428, -1.044], [-8.349, 5.904, 1.044], [-4.174, 5.904, 1.044], [-12.524, 5.904, 1.044], [0.0, 5.904, 1.044], [-6.262, 7.38, 1.044], [-2.087, 7.38, 1.044], [-10.436, 7.38, 1.044], [-2.087, 1.476, 1.044], [-6.262, 8.855, 3.131], [-6.262, 2.952, 3.131], [-10.436, 8.855, 3.131], [-2.087, 2.952, 3.131], [-8.349, 4.428, 3.131], [-4.174, 4.428, 3.131], [-8.349, 10.331, 3.131], [0.0, 4.428, 3.131], [-8.349, 5.904, 5.218], [-4.174, 5.904, 5.218], [-12.524, 5.904, 5.218], [0.0, 5.904, 5.218], [-6.262, 7.38, 5.218], [-2.087, 7.38, 5.218], [-10.436, 7.38, 5.218], [-2.087, 1.476, 5.218], [-8.332, 4.407, 7.264], [-8.389, 10.28, 7.276], [-4.152, 4.441, 7.295], [-0.017, 4.427, 7.314], [-6.264, 8.862, 7.306], [-6.234, 2.955, 7.324], [-2.09, 2.937, 7.321], [-10.482, 8.816, 7.336], [-4.15, 6.013, 9.305], [-8.315, 5.9, 9.319], [-10.505, 7.236, 9.371], [-0.034, 5.905, 9.399], [-8.431, 11.696, 9.387], [-2.107, 1.436, 9.415], [-6.249, 7.437, 9.419], [-2.054, 7.459, 9.491], [-4.059, 4.519, 11.336], [-8.462, 10.1, 11.388], [0.052, 4.34, 11.423], [-8.357, 4.578, 11.462], [-2.072, 2.936, 11.478], [-6.236, 3.177, 11.532], [-10.53, 8.54, 11.56], [-6.256, 8.817, 11.672], [-7.339, 6.382, 13.19], [-4.001, 5.921, 13.462], [-0.316, 5.271, 13.757], [-9.151, 10.504, 13.788], [-10.877, 7.194, 13.973], [-2.131, 2.133, 14.01], [-5.987, 2.96, 14.209], [-5.396, 9.453, 14.35], [1.358, 3.303, 14.881], [-0.377, 1.023, 14.863], [0.044, 7.651, 14.908], [-9.407, 5.757, 14.888], [-3.752, 8.068, 14.911], [-7.375, 8.825, 14.963], [-2.41, 4.163, 14.938], [-5.924, 5.168, 15.046], [-2.06, 6.58, 15.591], [1.657, 5.974, 15.574], [-9.352, 8.007, 15.679], [-7.269, 11.052, 15.673], [-5.792, 7.341, 15.793], [-7.811, 4.326, 15.76], [-0.653, 3.071, 15.768], [-4.363, 3.811, 15.877], [1.45, 3.632, 17.142], [-0.132, 7.382, 17.176], [-0.606, 0.738, 17.135], [-3.766, 8.015, 17.172], [-9.462, 5.832, 17.158], [-7.45, 8.84, 17.212], [-2.262, 4.397, 17.208], [-5.918, 5.204, 17.316], [1.57, 5.886, 17.885], [-2.109, 6.58, 17.933], [-7.316, 11.092, 17.941], [-9.433, 8.046, 17.97], [-0.58, 2.952, 17.994], [-7.864, 4.325, 18.01], [-5.774, 7.432, 18.077], [-4.24, 3.711, 18.1], [-5.716, 9.639, 18.827], [-7.753, 6.591, 18.79], [-11.451, 7.408, 18.794], [-2.57, 2.214, 18.806], [-6.206, 2.88, 18.8], [-9.308, 10.312, 18.724], [-0.432, 5.164, 18.735], [-4.12, 5.937, 18.85], [-9.46, 8.073, 20.268], [-7.364, 11.077, 20.255], [1.527, 5.881, 20.225], [-2.119, 6.57, 20.249], [-5.833, 7.404, 20.356], [-0.601, 2.926, 20.287], [-4.27, 3.693, 20.372], [-7.854, 4.34, 20.285], [-9.34, 10.321, 21.026], [-11.472, 7.373, 21.079], [-2.585, 2.196, 21.112], [-6.24, 2.853, 21.089], [-5.708, 9.668, 21.107], [-0.471, 5.142, 21.033], [-4.144, 5.959, 21.153], [-7.804, 6.549, 21.072], [-9.836, 5.96, 21.914], [-7.676, 8.822, 21.805], [1.192, 3.692, 21.816], [-2.471, 4.441, 21.881], [-6.12, 5.108, 21.882], [-0.934, 0.735, 21.904], [-0.391, 7.334, 21.88], [-4.097, 8.187, 21.939], [-9.345, 10.308, 23.32], [-11.502, 7.39, 23.381], [-2.633, 2.215, 23.416], [-6.216, 2.842, 23.355], [-5.745, 9.673, 23.388], [-0.483, 5.1, 23.33], [-4.229, 5.925, 23.44], [-7.815, 6.57, 23.352]]}, "structure_relaxed_in_r2scan": {"lattice_angstrom": [[4.174, 5.904, 0.0], [-12.523, 5.904, 0.0], [-4.794, -0.053, 42.115]], "species": ["Co", "Co", "Co", "Co", "Co", "Co", "Co", "Co", "Si", "Si", "Si", "Si", "Si", "Si", "Si", "Si", "Si", "Si", "Si", "Si", "Si", "Si", "Si", "Si", "Co", "Co", "Co", "Co", "Co", "Co", "Co", "Co", "P", "P", "P", "P", "In", "In", "In", "In", "In", "In", "In", "In", "P", "P", "P", "P", "P", "P", "P", "In", "In", "P", "In", "In", "In", "In", "In", "P", "In", "P", "P", "P", "In", "In", "In", "In", "P", "P", "P", "P", "In", "In", "In", "In", "P", "P", "P", "P", "In", "In", "In", "In", "P", "P", "P", "P", "In", "In", "In", "In", "P", "P", "P", "P", "In", "In", "In", "In", "P", "P", "P", "P", "In", "In", "In", "In", "P", "P", "P", "P", "P", "P", "P", "P", "In", "In", "In", "In", "In", "In", "P", "In", "In", "P", "P", "P", "P", "P", "P", "P", "In", "In", "In", "In", "In", "In", "In", "In", "P", "P", "P", "P", "Co", "Co", "Co", "Co", "Co", "Co", "Co", "Co", "Si", "Si", "Si", "Si", "Si", "Si", "Si", "Si", "Si", "Si", "Si", "Si", "Si", "Si", "Si", "Si", "Co", "Co", "Co", "Co", "Co", "Co", "Co", "Co", "Si", "Si", "Si", "Si", "Si", "Si", "Si", "Si", "Si", "Si", "Si", "Si", "Si", "Si", "Si", "Si", "Co", "Co", "Co", "Co", "Co", "Co", "Co", "Co", "Si", "Si", "Si", "Si", "Si", "Si", "Si", "Si", "Si", "Si", "Si", "Si", "Si", "Si", "Si", "Si"], "cartesian_positions_angstrom": [[-2.878, 8.865, -18.054], [-6.556, 9.641, -18.005], [0.183, 1.428, -17.928], [2.253, 4.552, -17.918], [-3.453, 2.444, -17.874], [-5.058, 6.051, -17.881], [-1.46, 5.084, -17.897], [-8.688, 6.688, -17.891], [-1.215, 7.361, -17.232], [-4.868, 8.236, -17.188], [0.3, 3.656, -17.156], [-8.568, 8.933, -17.197], [-7.031, 5.199, -17.173], [-10.678, 5.946, -17.137], [2.316, 6.776, -17.093], [-3.531, 4.57, -16.94], [-2.679, 8.847, -15.848], [-6.446, 9.593, -15.785], [2.167, 4.511, -15.633], [-5.208, 6.131, -15.603], [-3.539, 2.347, -15.552], [0.135, 1.488, -15.595], [-1.498, 5.056, -15.587], [-8.772, 6.744, -15.559], [-1.292, 7.208, -15.001], [-8.487, 9.246, -14.967], [0.183, 3.7, -14.914], [2.248, 6.664, -14.871], [-4.657, 8.51, -14.88], [-10.815, 5.731, -14.881], [-7.142, 5.008, -14.898], [-3.633, 4.693, -14.593], [-3.304, 6.858, -14.322], [0.315, 5.824, -14.157], [-8.647, 11.272, -14.041], [-9.092, 4.664, -13.966], [-6.846, 7.677, -13.726], [-10.487, 8.248, -13.676], [-1.809, 3.109, -13.417], [-5.57, 3.444, -13.317], [-3.991, 5.757, -11.786], [0.005, 6.13, -11.54], [-8.456, 5.593, -11.475], [4.102, 5.947, -11.48], [-2.079, 7.594, -11.464], [-6.289, 6.992, -11.385], [-10.415, 7.262, -11.361], [-2.053, 1.64, -11.352], [0.029, 4.525, -9.486], [-8.34, 10.275, -9.459], [-4.133, 4.516, -9.44], [-6.313, 8.69, -9.445], [2.06, 2.971, -9.395], [-8.408, 4.258, -9.331], [-6.189, 2.981, -9.3], [-2.062, 3.065, -9.273], [-8.329, 11.768, -7.344], [-8.397, 5.871, -7.328], [0.039, 5.909, -7.32], [-10.453, 7.389, -7.314], [-4.174, 5.925, -7.314], [-2.045, 1.476, -7.287], [-6.304, 7.336, -7.287], [-2.056, 7.367, -7.268], [-6.262, 8.855, -5.218], [-6.262, 2.952, -5.218], [-10.436, 8.855, -5.218], [-2.087, 2.952, -5.218], [-8.349, 4.428, -5.218], [-4.174, 4.428, -5.218], [-8.349, 10.331, -5.218], [0.0, 4.428, -5.218], [-8.349, 5.904, -3.131], [-4.174, 5.904, -3.131], [-12.524, 5.904, -3.131], [0.0, 5.904, -3.131], [-6.262, 7.38, -3.131], [-2.087, 7.38, -3.131], [-10.436, 7.38, -3.131], [-2.087, 1.476, -3.131], [-6.262, 8.855, -1.044], [-6.262, 2.952, -1.044], [-10.436, 8.855, -1.044], [-2.087, 2.952, -1.044], [-8.349, 4.428, -1.044], [-4.174, 4.428, -1.044], [-8.349, 10.331, -1.044], [0.0, 4.428, -1.044], [-8.349, 5.904, 1.044], [-4.174, 5.904, 1.044], [-12.524, 5.904, 1.044], [0.0, 5.904, 1.044], [-6.262, 7.38, 1.044], [-2.087, 7.38, 1.044], [-10.436, 7.38, 1.044], [-2.087, 1.476, 1.044], [-6.262, 8.855, 3.131], [-6.262, 2.952, 3.131], [-10.436, 8.855, 3.131], [-2.087, 2.952, 3.131], [-8.349, 4.428, 3.131], [-4.174, 4.428, 3.131], [-8.349, 10.331, 3.131], [0.0, 4.428, 3.131], [-8.349, 5.904, 5.218], [-4.174, 5.904, 5.218], [-12.524, 5.904, 5.218], [0.0, 5.904, 5.218], [-6.262, 7.38, 5.218], [-2.087, 7.38, 5.218], [-10.436, 7.38, 5.218], [-2.087, 1.476, 5.218], [-8.331, 4.41, 7.267], [-8.385, 10.282, 7.277], [-4.154, 4.444, 7.297], [-0.012, 4.429, 7.315], [-6.261, 8.86, 7.313], [-6.234, 2.952, 7.329], [-2.089, 2.941, 7.32], [-10.476, 8.813, 7.343], [-4.152, 6.007, 9.311], [-8.304, 5.894, 9.329], [-10.498, 7.232, 9.368], [-0.027, 5.895, 9.407], [-8.43, 11.698, 9.388], [-2.105, 1.436, 9.405], [-6.249, 7.437, 9.426], [-2.051, 7.453, 9.496], [-4.053, 4.513, 11.353], [-8.488, 10.115, 11.391], [0.054, 4.34, 11.443], [-8.372, 4.568, 11.47], [-2.064, 2.931, 11.466], [-6.241, 3.193, 11.516], [-10.532, 8.531, 11.561], [-6.303, 8.801, 11.693], [-7.376, 6.365, 13.237], [-4.043, 5.952, 13.462], [-0.305, 5.284, 13.781], [-9.135, 10.499, 13.803], [-10.869, 7.142, 13.933], [-2.118, 2.125, 13.994], [-5.964, 2.942, 14.202], [-5.349, 9.436, 14.335], [1.363, 3.264, 14.849], [-0.366, 1.018, 14.879], [0.068, 7.684, 14.894], [-9.404, 5.728, 14.894], [-3.719, 8.076, 14.91], [-7.353, 8.857, 14.944], [-2.41, 4.163, 14.927], [-5.923, 5.155, 15.042], [-2.056, 6.567, 15.581], [1.682, 5.986, 15.572], [-9.323, 7.979, 15.645], [-7.275, 11.063, 15.701], [-5.789, 7.335, 15.783], [-7.812, 4.324, 15.798], [-0.651, 3.067, 15.748], [-4.361, 3.812, 15.891], [1.467, 3.634, 17.126], [-0.118, 7.393, 17.174], [-0.605, 0.754, 17.147], [-3.76, 8.025, 17.173], [-9.458, 5.834, 17.163], [-7.446, 8.872, 17.2], [-2.26, 4.413, 17.211], [-5.912, 5.206, 17.322], [1.572, 5.876, 17.866], [-2.099, 6.591, 17.924], [-7.325, 11.109, 17.961], [-9.426, 8.046, 17.946], [-0.574, 2.97, 17.97], [-7.858, 4.323, 18.04], [-5.783, 7.434, 18.073], [-4.228, 3.707, 18.106], [-5.716, 9.631, 18.827], [-7.758, 6.58, 18.795], [-11.45, 7.407, 18.801], [-2.554, 2.193, 18.801], [-6.203, 2.876, 18.807], [-9.308, 10.287, 18.717], [-0.432, 5.158, 18.732], [-4.113, 5.92, 18.85], [-9.46, 8.083, 20.255], [-7.38, 11.105, 20.274], [1.517, 5.899, 20.216], [-2.121, 6.584, 20.246], [-5.832, 7.419, 20.355], [-0.598, 2.942, 20.27], [-4.26, 3.708, 20.37], [-7.862, 4.357, 20.307], [-9.365, 10.318, 21.016], [-11.47, 7.397, 21.084], [-2.578, 2.19, 21.108], [-6.226, 2.855, 21.098], [-5.718, 9.669, 21.114], [-0.477, 5.139, 21.03], [-4.141, 5.96, 21.163], [-7.796, 6.564, 21.078], [-9.83, 5.959, 21.911], [-7.692, 8.829, 21.793], [1.179, 3.688, 21.825], [-2.467, 4.415, 21.887], [-6.117, 5.102, 21.888], [-0.919, 0.705, 21.885], [-0.379, 7.31, 21.876], [-4.088, 8.175, 21.939], [-9.359, 10.325, 23.314], [-11.498, 7.404, 23.373], [-2.639, 2.223, 23.412], [-6.204, 2.849, 23.354], [-5.74, 9.714, 23.39], [-0.496, 5.112, 23.327], [-4.246, 5.944, 23.449], [-7.829, 6.601, 23.355]]}}], "notes_on_the_results": {"notes": ["the search could add or remove atoms at the chemical potentials given, as if from a reservoir, and the interface energy includes what that gained; had the two crystals been their only source, with pure elements left over, the same cells would give 1.80 J/m², or less if those elements reacted in turn"]}, "run_times": ["structure search with the learned potential PET-MAD, 2 runs (160 to 216 atoms): 1,030 to 1,234 s each on 16 vCPUs (AMD EPYC).", "r²SCAN relaxation in our DFT code, 2 runs (160 to 216 atoms): 252 to 279 s each on 16 vCPUs (AMD EPYC).", "r²SCAN single point in our DFT code (160 atoms): 1,036 s on 16 vCPUs (AMD EPYC).", "r²SCAN single point in our DFT code (216 atoms): 201 s on 60 vCPUs (Intel Xeon)."]}